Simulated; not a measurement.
{"formula": "Cu2O", "space_group": "Pn-3m", "property": "a dopant's or impurity's charge states, levels and formation energy", "of": {"defect": "Co on Cu's site"}, "series": ["Guests on Cu's site in Cu2O (Pn-3m)", "Co on Cu's site in different crystals"], "results": {"r²SCAN": {"method": {"name": "r²SCAN supercell at one k-point, searched from several starting structures in PBEsol, corrected for its size, and set against HSE06's band edges, with the energies of the states that are stable or nearly so from a larger supercell of 120 atoms", "program": "VASP 6.6.1 for the supercells and the alignment of the band edges, and our DFT code for the host's permittivities, gap in HSE06 and competing phases, with our own scripts for the search, the relaxations and the size correction", "known_error": "As it's run here, against 45 measured levels of 3d metals on a site (19 in Si or Ge), this method was 0.21 eV off on average, or 17% of the gap (101% at worst), and mostly too high, where guessing mid-gap is 24% off. Any that it didn't find in the gap (8) count as at its edge. That missed our pass mark, since it often mistook the change from one guest to another. As it's run here, 30 levels of 3d metals were 0.19 eV from measured ones on average, or 22% of their mean depth, and mostly too high. Any that it didn't find in the gap (1) count as at its edge. The tests of the method as it's run here weren't blind: the calculation, and our rules for which values count, were refined after results on those cases had been seen, though nothing was fitted to them. With earlier builds and no larger supercell, a blind test passed our mark on 28 levels of Ti to Cu, nearly all in tetrahedral semiconductors, whose depths were 0.18 eV from measured ones on average (21% of the mean depth), though both in gaps of over 3.5 eV were 0.8 eV too high. Formation energies were checked only for 8 interstitial 3d metals in Si, and were 0.43 eV (16%) from measured ones on average, and mostly too low.", "formation_energies": "They are VASP's, all lowered by 0.04 eV, which is our DFT code's difference from it on single points at a charge of 0, each with its own elements. That is because VASP's PAW files here are lighter."}, "values": {"host_band_gap_in_HSE06_eV": 2.03, "stable_charges": [1, 0], "transition_levels": [{"charges": "+1/0", "above_valence_band_eV": 0.79, "below_conduction_band_eV": 1.24}], "formation_energy_with_fermi_level_at_valence_band_top_eV": {"+1": 0.83, "0": 1.62}, "formation_energy_with_fermi_level_in_mid_gap_eV": 1.62, "growth_for_these_energies": {"favours_the_defect": "most", "chemical_potentials_from_elements_at_0_K_eV": {"Co": -1.34, "Cu": 0.0}, "in_equilibrium_with": ["the phases into which the crystal would decompose, in its place", "solid CuO from the Materials Project", "solid CuCoO₂ from the Materials Project"]}, "unpaired_electrons": {"+1": 3, "0": 2}, "capture_of_a_carrier": {"charge_before": 1, "captures": "electron", "zero_phonon_line_eV": 1.24, "relaxation_energy_eV": 0.06, "mean_phonon_energy_meV": null, "huang_rhys_factor": null, "classical_barrier_to_nonradiative_capture_eV": null, "emission_peak_if_radiative_eV": 1.18, "emission_width_at_300_K_eV": 0.13}}, "bader_charges": {"method": "Bader's partition of r²SCAN's density in our DFT code, on VASP's structures and spins, in units of e. They are usually much smaller than formal charges.", "by_the_cell's_charge": {"+1": {"guest": 0.89, "atom_that_it_replaces": 0.57, "nearest_neighbours": [{"element": "O", "count": 2, "mean_charge": -1.16, "in_the_perfect_crystal": -1.15}]}, "0": {"guest": 0.67, "atom_that_it_replaces": 0.57, "nearest_neighbours": [{"element": "O", "count": 2, "mean_charge": -1.17, "in_the_perfect_crystal": -1.15}]}}}, "second_code": {"method": "Our DFT code repeated the stable states in r²SCAN as single points on VASP's structures and spins, with its own PAW files and its own energies of the elements. It then searched each for a lower electronic state, with the spin free and the atoms held. The structures, the band edges, any change in a larger supercell and any hydrogen-like estimate are taken from the first calculation, so those aren't checked.", "levels_above_valence_band": {"(+1/0)": {"VASP_eV": 0.79, "dft_eV": 0.79, "difference_as_percent_of_the_gap": 0.0}}, "formation_energy_from_the_elements_in_mid_gap": {"VASP_eV": 0.33, "dft_eV": 0.28, "difference_as_percent": -12.6}, "search_by_charge": {"+1": "It found no state more than 0.05 eV lower.", "0": "It found no state more than 0.05 eV lower."}}}, "HSE06": {"method": {"name": "HSE06 supercell at one k-point, with the atoms relaxed from where r²SCAN left them after a search in PBEsol, and corrected for its size, with r²SCAN's changes of energy in a larger supercell of 120 atoms", "program": "Our DFT code, after the semilocal runs in VASP 6.6.1, with our own scripts for the search, the relaxations and the size correction", "known_error": "As it's run here, against 45 measured levels of 3d metals on a site (19 in Si or Ge), this method was 0.18 eV off on average, or 16% of the gap (101% at worst), where guessing mid-gap is 24% off. Any that it didn't find in the gap (7) count as at its edge. That missed our pass mark, since it often mistook the change from one guest to another. As it's run here, 30 levels of 3d metals were 0.18 eV from measured ones on average, or 21% of their mean depth. Any that it didn't find in the gap (5) count as at its edge. The tests of the method as it's run here weren't blind: the calculation, and our rules for which values count, were refined after results on those cases had been seen, though nothing was fitted to them."}, "values": {"host_band_gap_eV": 2.03, "stable_charges": [1, 0], "transition_levels": [{"charges": "+1/0", "above_valence_band_eV": 0.64, "below_conduction_band_eV": 1.39}], "capture_of_a_carrier": {"charge_before": 1, "captures": "electron", "zero_phonon_line_eV": 1.39, "relaxation_energy_eV": 0.08, "mean_phonon_energy_meV": null, "huang_rhys_factor": null, "classical_barrier_to_nonradiative_capture_eV": null, "emission_peak_if_radiative_eV": 1.31, "emission_width_at_300_K_eV": 0.15}}}, "DD-RSH-CAM": {"method": {"name": "DD-RSH-CAM supercell at one k-point, with the atoms relaxed from where r²SCAN left them after a search in PBEsol, and corrected for its size, with r²SCAN's changes of energy in a larger supercell of 120 atoms", "program": "Our DFT code, after the semilocal runs in VASP 6.6.1, with our own scripts for the search, the relaxations and the size correction", "known_error": "As it's run here, against 42 measured levels of 3d metals on a site (19 in Si or Ge), this method was 0.23 eV off on average, or 19% of the gap (89% at worst), where guessing mid-gap is 24% off. Any that it didn't find in the gap (7) count as at its edge. That missed our pass mark, since it often mistook the change from one guest to another. It gave no value for 3 more. As it's run here, 27 levels of 3d metals were 0.44 eV from measured ones on average, or 51% of their mean depth. We count that as a miss. Any that it didn't find in the gap (7) count as at its edge. It gave no value for 3 more, which may be the harder ones. The tests of the method as it's run here weren't blind: the calculation, and our rules for which values count, were refined after results on those cases had been seen, though nothing was fitted to them."}, "values": {"host_band_gap_eV": 2.34, "stable_charges": null, "transition_levels": [{"charges": "+1/0", "above_valence_band_eV": null, "below_conduction_band_eV": null}]}}}, "agreement": "The functionals r²SCAN and HSE06 agree that this defect can turn positive (a donor level), and that it is stable at a charge of +1 and 0. A level counts here however deep it is, and needn't dope the crystal. The defect has no settled list of charges in DD-RSH-CAM. The one level that can be compared is (+1/0): r²SCAN and HSE06 put it 39% and 32% of the way up their gaps, and differ by 7% of the gap. Levels that aren't settled in DD-RSH-CAM are left out of this comparison, and may differ more. These results aren't independent: the hybrids start from r²SCAN's structures and spins, or from each other's, and try no other charge, and r²SCAN takes HSE06's band edges. At a charge of +2 their spins differ, with a net moment of 0 μB in r²SCAN, 0 μB in HSE06 and 2 μB in DD-RSH-CAM.", "formation_energy_from_the_elements_in_mid_gap": {"about": "The guest comes from its element at 0 K, and any atom that it replaces returns to its own, so no compound limits their chemical potentials. The Fermi level is in the middle of HSE06's gap, and each method has its own lowest charge there. The elements have r²SCAN's structures and magnetic orders in each method, but for weak moments and moves worth under 0.05 eV, and any change that r²SCAN found in a larger supercell is added in each. Unless it's noted otherwise, the r²SCAN and rev-vdW-DF2 values are VASP's, shifted by our DFT code's difference from it on single points in r²SCAN. The HSE06 value comes from the same code and supercells as its levels, with no dispersion forces. The rev-vdW-DF2 value comes from single points in VASP on r²SCAN's structures and spins, at each charge within 0.5 eV of the lowest in r²SCAN. HSE06's and rev-vdW-DF2's formation energies haven't been checked against measurements. HSE06's value rests on elemental Co, and a hybrid is poorly suited to a magnetic metal.", "r²SCAN": {"program": "VASP, shifted towards our DFT code", "charge": 0, "energy_eV": 0.28}, "HSE06": {"program": "our DFT code", "charge": 0, "energy_eV": -0.29, "by_charge_with_fermi_level_at_valence_band_top_eV": {"+1": -0.93, "0": -0.29}}, "rev-vdW-DF2": {"program": "VASP, shifted towards our DFT code", "charge": 0, "energy_eV": 0.83}, "agreement": {"on_the_sign": "they disagree", "spread_eV": 1.12, "spread_as_percent_of_the_mean_size": 240}}, "explaining_quantities": {"about": "These are for the first supercell, and the charges that came out stable, except those whose energy is only an estimate. Each functional relaxes from the last one's structure, and stops once it's predicted to gain under 8 meV more (16 in r²SCAN, after its first step), so distances may be a few hundredths of an Å off its own minimum, or still the last one's. One k-point can split bonds that should be equal, by as much as 6% for a soft centre in a narrow gap, and so a splitting of that size doesn't show a real distortion. A guest's move off its site may be false too. Orbitals are Kohn–Sham ones at the supercell's one k-point, which misses the band edges, and count from that functional's own valence-band top with no correction for the cell's charge, so they aren't transition levels. The nearest atoms needn't all be bonded.", "host_band_edges_on_r²SCAN's_structure_with_the_mean_potentials_aligned": {"r²SCAN": {"valence_band_top_eV": 0.0, "conduction_band_bottom_eV": 0.79}, "HSE06": {"valence_band_top_eV": -0.82, "conduction_band_bottom_eV": 1.21}}, "host_static_permittivity_in_r²SCAN_principal_values": [9.2, 9.2, 9.2], "r²SCAN": {"moments_and_shares": "within VASP's atomic spheres", "nearest_atoms_of_the_replaced_atom_Å": {"O": [1.84, 1.84]}, "by_charge": {"+1": {"nearest_atoms_Å": {"O": [1.84, 1.84]}, "guest_off_its_site_Å": 0.0, "largest_move_of_a_host_atom_Å": 0.08, "the_cell's_moment_μB": 3, "moment_on_the_guest_μB": 2.29, "highest_filled_orbital": {"eV": -0.18, "percent_on_the_guest": 4}, "lowest_empty_orbital": {"eV": 0.16, "percent_on_the_guest": 34}}, "0": {"nearest_atoms_Å": {"O": [1.84, 1.84]}, "guest_off_its_site_Å": 0.0, "largest_move_of_a_host_atom_Å": 0.06, "the_cell's_moment_μB": 2, "moment_on_the_guest_μB": 1.99, "highest_filled_orbital": {"eV": 0.18, "percent_on_the_guest": 34}, "lowest_empty_orbital": {"eV": 1.15, "percent_on_the_guest": 2}}}}, "HSE06": {"moments_and_shares": "Hirshfeld's and Voronoi's, in our DFT code", "nearest_atoms_of_the_replaced_atom_Å": {"O": [1.84, 1.84]}, "by_charge": {"+1": {"nearest_atoms_Å": {"O": [1.84, 1.84]}, "guest_off_its_site_Å": 0.0, "largest_move_of_a_host_atom_Å": 0.07, "the_cell's_moment_μB": 3, "moment_on_the_guest_μB": 2.5, "highest_filled_orbital": {"eV": -0.18, "percent_on_the_guest": 1}, "lowest_empty_orbital": {"eV": 1.19, "percent_on_the_guest": 40}}, "0": {"nearest_atoms_Å": {"O": [1.83, 1.83]}, "guest_off_its_site_Å": 0.0, "largest_move_of_a_host_atom_Å": 0.04, "the_cell's_moment_μB": 2, "moment_on_the_guest_μB": 2.04, "highest_filled_orbital": {"eV": 0.51, "percent_on_the_guest": 42}, "lowest_empty_orbital": {"eV": 2.42, "percent_on_the_guest": 2}}}}, "DD-RSH-CAM": {"moments_and_shares": "Hirshfeld's and Voronoi's, in our DFT code", "nearest_atoms_of_the_replaced_atom_Å": {"O": [1.84, 1.84]}, "by_charge": {"+2": {"is_settled": false, "nearest_atoms_Å": {"O": [1.86, 1.87]}, "guest_off_its_site_Å": 0.02, "largest_move_of_a_host_atom_Å": 0.08, "the_cell's_moment_μB": 2, "moment_on_the_guest_μB": 2.58, "highest_filled_orbital": {"eV": 1.11, "percent_on_the_guest": 0}, "lowest_empty_orbital": {"eV": 2.69, "percent_on_the_guest": 0}}, "+1": {"is_settled": false, "nearest_atoms_Å": {"O": [1.86, 1.86]}, "guest_off_its_site_Å": 0.0, "largest_move_of_a_host_atom_Å": 0.06, "the_cell's_moment_μB": 3, "moment_on_the_guest_μB": 2.58, "highest_filled_orbital": {"eV": 0.68, "percent_on_the_guest": 1}, "lowest_empty_orbital": {"eV": 2.82, "percent_on_the_guest": 28}}, "0": {"is_settled": false, "nearest_atoms_Å": {"O": [1.86, 1.86]}, "guest_off_its_site_Å": 0.0, "largest_move_of_a_host_atom_Å": 0.03, "the_cell's_moment_μB": 2, "moment_on_the_guest_μB": 2.47, "highest_filled_orbital": {"eV": 1.22, "percent_on_the_guest": 36}, "lowest_empty_orbital": {"eV": 3.22, "percent_on_the_guest": 3}}}}}, "structure": {"host": {"relaxed_in": "r²SCAN", "relaxed_by": "our DFT code", "origin_choice": 2, "cell": {"a": 4.247}, "sites": [["Cu", "4b", 0, 0, 0], ["O", "2a", 0.25, 0.25, 0.25]], "starting_structure": "a measured one from the Crystallography Open Database"}, "defect_in_r²SCAN": {"supercell_vectors_Å": [[0.0, -4.247, -8.493], [-8.493, 0.0, 4.247], [-4.247, 8.493, 0.0]], "the_16_nearest_atoms_from_the_guest_by_charge_Å": {"+1": [["O", 1.07, 1.04, 1.07], ["O", -1.07, -1.04, -1.07], ["Cu", -2.08, 2.06, 0.0], ["Cu", 2.08, -2.06, 0.0], ["Cu", 2.08, 0.0, -2.06], ["Cu", -2.08, 0.0, 2.06], ["Cu", 0.01, 2.08, -2.08], ["Cu", -0.01, -2.08, 2.08], ["Cu", 0.03, -2.11, -2.1], ["Cu", -0.03, 2.11, 2.1], ["Cu", 2.11, 2.1, -0.02], ["Cu", -2.11, -2.1, 0.02], ["Cu", 2.13, -0.02, 2.14], ["Cu", -2.14, 0.02, -2.14], ["O", 1.04, -3.17, 1.03], ["O", -1.04, 3.17, -1.03]], "0": [["O", 1.06, 1.06, 1.06], ["O", -1.06, -1.06, -1.06], ["Cu", 2.1, 2.09, -0.05], ["Cu", -2.1, -2.1, 0.05], ["Cu", -0.05, 2.1, 2.1], ["Cu", 2.1, -0.05, 2.1], ["Cu", -2.1, 0.04, -2.1], ["Cu", 0.05, -2.1, -2.11], ["Cu", -2.12, 2.11, 0.0], ["Cu", 2.12, -2.11, 0.0], ["Cu", -2.12, -0.01, 2.12], ["Cu", 0.0, 2.12, -2.12], ["Cu", 0.0, -2.12, 2.12], ["Cu", 2.12, 0.0, -2.12], ["O", 1.06, -3.19, 1.06], ["O", -1.07, 3.19, -1.07]]}}}, "notes": {"on all the methods": ["Charges from +4 to −2 were calculated, in a supercell of 54 atoms whose images lie 9.5 Å apart. There, at one mean-value k-point, away from Γ, VASP relaxed 42 defect structures with PBEsol, and then, with r²SCAN, the best at each charge that the defect held. A relaxation stops, often at its first step in the second functional, once it is predicted to gain under 4 meV more in the first or 8 meV in the second (16 after its first step), and that gain is counted. One that runs out of steps may have up to 50 meV left. The size correction (after Kumagai and Oba) uses a static permittivity of 9.2. Of the structures in PBEsol, 8 began from random distortions, at charges of +1 and 0. Where PBEsol left other forms near the best there, the lowest few were relaxed in r²SCAN too. That stage found no clearly lower state that is counted.", "Only the nearest neighbours are listed, so longer bonds may be left out.", "Every value leaves out spin–orbit coupling, which in r²SCAN narrows the host's gap by 0.09 eV (11%).", "The host was relaxed with its symmetry kept. On a coarser k-mesh that both codes took, VASP's gap with the supercell's PAW files differs from our DFT code's in HSE06 by +0.007 eV (+0.4%), and in DD-RSH-CAM by +0.018 eV (+0.8%).", "DD-RSH-CAM's share of exact exchange comes from the electronic permittivity in r²SCAN, and wasn't made self-consistent. Fitted to the screening in the random-phase approximation on r²SCAN's bands, its inverse range is 1.37 Å⁻¹.", "The search can still miss a lower structure. In 91 settled defects of a random sample, twelve further random starting structures at each charge that they held lowered the least energy at some Fermi level by over 0.1 eV in 11, in r²SCAN's first supercell. The median of those falls was 0.4 eV (17% of the gap), and the largest 1.9 eV. Counting unstable charges too, 27 of 424 states fell by over 0.1 eV. This record's values include no such further random structures.", "To scale any error here, 0.1 eV is 4.9% of this crystal's gap in HSE06. The tests and other runs of ours that the methods' notes cite mostly used earlier builds of the programs."], "on r²SCAN": ["Aligned by the mean electrostatic potential, HSE06's valence-band top lies 0.82 eV below r²SCAN's, and its conduction-band bottom 0.42 eV above r²SCAN's, whose gap is 0.79 eV with the supercell's settings. Unless it is said below, a deep level stays put while those edges move, so its depth changes by that edge's shift.", "With r²SCAN, VASP also relaxed the states that are stable or nearly so in a larger supercell, of 120 atoms whose images lie 12.7 Å apart, and corrected them likewise. That changed their energies by 0.00 eV at +1 and −0.01 eV at 0. The results include those changes, while the structures and the relaxation that follows a capture are the first cell's. Any other charge takes the change of the nearest one that was repeated. Counting from the valence-band top, the first cell alone gave (+1/0) at 0.80 eV.", "At a charge of +1, with three unpaired electrons and 75% of the atoms' spin on one Co, it has 2 O at 1.84 Å, where Cu had 2 O at 1.84 Å. At a charge of 0, with two unpaired electrons and 88% of the atoms' spin on one Co, it has 2 O at 1.84 Å, where Cu had 2 O at 1.84 Å.", "These energies put the crystal 34 meV per atom above its competing phases of other formulas, so it is taken as level with them, which narrows the chemical potentials' range or fixes them.", "At a charge of +1 the defect can capture an electron from the conduction-band bottom, which frees 1.24 eV. The atoms then move, by 2.1 amu^½ Å in mass-weighted distance, and give 0.06 eV to phonons, so the emission peaks at 1.18 eV. Of that relaxation, 0.02 eV is the correction for the cell's size, mostly for the ions' polarisation beyond it. The motion and its forces are only those within the cell. They relax too little within the cell for the phonons' energy to be told from noise, but by a classical estimate the band is 0.13 eV wide at half its height at 300 K. As it came, that energy is 27 meV, for a Huang–Rhys factor of 2.2, which is only for information. The two states' parabolas cross 5.8 eV up, which is the classical barrier to capture without light. Any error in HSE06's gap passes into these energies. This isn't the light of a transition within Co's own d or f shells, which wasn't calculated. With so little relaxation the barrier can't be told from noise either. In our tests of an earlier version of this method in GaN, emission peaks were 0.15 to 0.9 eV too low, or 4 to 26% of its gap.", "Where Co has a partly filled d or f shell, its levels are less sure, since r²SCAN misplaces such a shell.", "No formation energy is given at a charge of +2 or −2, where the spin that lay lowest in PBEsol had some of its charge in a band, so that the one that was kept may be an excited state.", "O₂ is taken as no richer than at 1000 K and 1 bar, and all else is at 0 K.", "The level (+1/0) lies inside r²SCAN's own valence band, and would leave the gap if it moved with that edge to HSE06's.", "The chemical potentials rest on energies at 0 K in r²SCAN, by our DFT code, of the elements, the host and any competing phases, each relaxed within its symmetry and searched for lower magnetic states in small cells. Those phases were picked from lists of known and predicted crystals by earlier calculations and learned potentials' estimates, so one may have been missed. Unmeasured cells that seem to be only the host with a little of the guest weren't counted."], "on HSE06": ["Our DFT code then relaxed the perfect cell and six of the defect's structures in HSE06, on the same lattice. The perfect cell's atoms hardly moved. The valence-band top is the perfect cell's highest level, moved by HSE06's step from its k-point to the true top, and the gap of 2.0 eV is HSE06's by our DFT code.", "At each structure's end our DFT code searched for a lower electronic state, with the net spin free. The atoms were held in that search, so it can miss a state that is lower only once they have moved. At a charge of +2 it found a state 2.29 eV lower, with a net moment of 4.0 μB, which isn't counted, since a carrier is in a band or a wide orbital there, which gains too much by exchange with itself in so small a cell. At a charge of −2 it found a state 0.65 eV lower, with a net moment of 2.0 μB, which isn't counted, since a carrier is in a band or a wide orbital there, which gains too much by exchange with itself in so small a cell.", "With r²SCAN, VASP also relaxed the states that are stable or nearly so in a larger supercell, of 120 atoms whose images lie 12.7 Å apart, and corrected them likewise. That changed their energies by 0.00 eV at +1 and −0.01 eV at 0. HSE06 wasn't run in that cell, and its energies at those charges are given the same changes. Any other charge takes the change of the nearest one that was repeated.", "As the Fermi level rises through the gap, the defect's charge goes from +1 to 0. (+1/0) lies 0.64 eV above the valence-band top and 1.39 eV below the conduction-band bottom. No negative state was found to be stable in the gap.", "Counting from the valence-band top, the study from r²SCAN's energies, in the same gap, has (+1/0) at 0.79 eV.", "At a charge of +1, with three unpaired electrons and 82% of the atoms' spin on one Co, it has 2 O at 1.84 Å, where Cu had 2 O at 1.84 Å. At a charge of 0, with two unpaired electrons and 85% of the atoms' spin on one Co, it has 2 O at 1.83 Å, where Cu had 2 O at 1.84 Å.", "The defect's own relaxation in HSE06 gained 0.06 eV at +2, 0.02 eV at +1, 0.01 eV at 0 and 0.11 eV at −2.", "At a charge of +1 the defect can capture an electron from the conduction-band bottom, which frees 1.39 eV. The atoms then move, by 2.0 amu^½ Å in mass-weighted distance, and give 0.08 eV to phonons, so the emission peaks at 1.31 eV. Of that relaxation, 0.03 eV is the correction for the cell's size, mostly for the ions' polarisation beyond it. The motion and its forces are only those within the cell. They relax too little within the cell for the phonons' energy to be told from noise, but by a classical estimate the band is 0.15 eV wide at half its height at 300 K. As it came, that energy is 41 meV, for a Huang–Rhys factor of 2.0, which is only for information. The two states' parabolas cross 5.3 eV up, which is the classical barrier to capture without light. Any error in HSE06's gap passes into these energies. This isn't the light of a transition within Co's own d or f shells, which wasn't calculated. With so little relaxation the barrier can't be told from noise either. This hybrid's light, as it's calculated here, wasn't checked against measurement.", "Where Co has a partly filled d or f shell, its levels are less sure, since its starting structures and spins come from semilocal functionals, and a hybrid too can misplace such a shell."], "on DD-RSH-CAM": ["Our DFT code then relaxed the perfect cell and six of the defect's structures in DD-RSH-CAM, on the same lattice. The perfect cell's atoms hardly moved. The valence-band top is the perfect cell's highest level, moved by DD-RSH-CAM's step from its k-point to the true top, and the gap of 2.3 eV is DD-RSH-CAM's by our DFT code. DD-RSH-CAM's share of exact exchange falls from 100% at short range to 12% at long range, which is the inverse of the crystal's electronic permittivity, and is half way between at 0.3 Å. In our tests DD-RSH-CAM gives Cu₂O its measured gap, but makes those of CuCl, CuBr and CuI 0.5 to 0.8 eV too wide.", "A charge of +2 isn't counted, since its last carriers may belong to the host, and stay near the defect only in so small a cell. But it may be a real state of the defect.", "At each structure's end our DFT code searched for a lower electronic state, with the net spin held, since that search didn't finish in the perfect cell. The atoms were held in that search, so it can miss a state that is lower only once they have moved. For the states that count it found none more than 0.03 eV lower.", "With r²SCAN, VASP also relaxed the states that are stable or nearly so in a larger supercell, of 120 atoms whose images lie 12.7 Å apart, and corrected them likewise. That changed their energies by 0.00 eV at +1 and −0.01 eV at 0. DD-RSH-CAM wasn't run in that cell, and its energies at those charges are given the same changes. Any other charge takes the change of the nearest one that was repeated.", "As the Fermi level rises through the gap, the defect's charge seems to go from +2 to +1, then 0. (+2/+1) isn't settled, and came out 1.44 eV above the valence-band top and 0.90 eV below the conduction-band bottom. (+1/0) isn't settled, and came out 1.79 eV above the valence-band top and 0.55 eV below the conduction-band bottom. No negative state was found to be stable in the gap.", "Counting from the valence-band top, the study from r²SCAN's energies, in HSE06's gap of 2.0 eV, has (+1/0) at 0.79 eV. That puts (+1/0) 1.24 eV below HSE06's conduction-band bottom.", "At a charge of +2, with two unpaired electrons, it has 2 O at 1.87 Å, where Cu had 2 O at 1.84 Å. At a charge of +1, with three unpaired electrons, it has 2 O at 1.86 Å, where Cu had 2 O at 1.84 Å. At a charge of 0, with two unpaired electrons and 32% of the atoms' spin on one Co, it has 2 O at 1.86 Å, where Cu had 2 O at 1.84 Å.", "The defect's own relaxation in DD-RSH-CAM gained 0.16 eV at +2, 0.05 eV at +1, 0.04 eV at 0 and 0.21 eV at −2.", "The following capture's numbers are only for information, and aren't settled, since one of its two states isn't counted as stable. At a charge of +1 the defect can capture a hole from the valence-band top, which frees 1.44 eV. The atoms then move, by 1.5 amu^½ Å in mass-weighted distance, and give 0.12 eV to phonons, so the emission peaks at 1.32 eV. Of that relaxation, 0.04 eV is the correction for the cell's size, mostly for the ions' polarisation beyond it. The motion and its forces are only those within the cell. They relax too little within the cell for the phonons' energy to be told from noise, but by a classical estimate the band is 0.19 eV wide at half its height at 300 K. As it came, that energy is 42 meV, for a Huang–Rhys factor of 2.9, which is only for information. The two states' parabolas cross 3.6 eV up, which is the classical barrier to capture without light. Any error in DD-RSH-CAM's gap passes into these energies.", "Where Co has a partly filled d or f shell, its levels are less sure, since its starting structures and spins come from semilocal functionals, and a hybrid too can misplace such a shell. "]}, "run_times": ["HSE06 single point, with a search for lower states, in our DFT code, 2 runs (54 atoms): 450 to 667 s each on 8 vCPUs (AMD EPYC).", "HSE06 relaxation, with a search for lower states, in our DFT code, 7 runs (54 atoms): 210 to 11,688 s each on 8 vCPUs (AMD EPYC, Intel Xeon).", "HSE06 band edges of the host in our DFT code (6 atoms): 7 s on 16 vCPUs (AMD EPYC).", "DD-RSH-CAM single point, with a search for lower states, in our DFT code, 2 runs (54 atoms): 2,179 to 2,666 s each on 8 vCPUs (AMD EPYC).", "DD-RSH-CAM relaxation, with a search for lower states, in our DFT code, 7 runs (54 atoms): 681 to 5,916 s each on 8 vCPUs (AMD EPYC, Intel Xeon).", "DD-RSH-CAM band edges of the host in our DFT code (6 atoms): 8 s on 16 vCPUs (AMD EPYC).", "HSE06 single point of a reference in our DFT code, 2 runs (1 to 2 atoms): 38 to 372 s each on 8 vCPUs (AMD EPYC).", "r²SCAN single point, with a search for lower states, in our DFT code, 3 runs (54 atoms): 72 to 111 s each on 8 vCPUs (AMD EPYC, Intel Xeon).", "r²SCAN single point of a reference in our DFT code, 2 runs (1 to 2 atoms): 4 to 17 s each on 8 vCPUs (AMD EPYC)."]}